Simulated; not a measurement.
{"reaction": "[AlCl2(OEt)]2 → 2 AlCl2(OEt)", "what": "Splitting the dimer of dichloro(ethoxo)aluminium, in the gas", "ligands": {"OEt": "ethoxo"}, "about": "Each species is calculated as one uncharged molecule in vacuum, in its lowest form found, whatever its form in a real solid, liquid or vapour. Molecules are chosen to fill series, and some have never been made.", "series": ["Splitting the dimer of MCl2(OEt), in the gas", "Splitting the dimer of Al(OEt)Z2, in the gas", "Splitting the dimer of AlCl2Z, in the gas"], "method": {"program": "The DFT code, in Gaussian basis sets, with all electrons and scalar relativity (X2C).", "structures": "Shapes, conformers and spins were searched with the learned potential OrbMol-v2. The lowest few of each spin were then relaxed in PBE0-D3(BJ), which also gave the harmonic vibrations. That used x2c-TZVPPall on C and H, and the energies' basis on other atoms.", "energies": "Single points on those structures, each with a search for lower electronic states, in x2c-TZVPPall (quadruple zeta from K on) with added diffuse functions, and with no counterpoise correction. Open shells are unrestricted, and so is a singlet where that lowers it. Each species has the spin that is lowest in ωB97M-V, which is the main method. ωB97M(2) is a double hybrid.", "CCSD(T)": "On restricted Hartree–Fock orbitals, in x2c-TZVPPall, plus MP2's change on going to x2c-QZVPPall with added diffuse functions. Hf to Hg instead have cc-pwCVTZ-PP and cc-pwCVQZ-PP, with core potentials. The valence is correlated, with any shells just under it, and the rest is frozen. It isn't extrapolated to a complete basis.", "thermal_terms": "An ideal gas at 1 bar, of rigid rotors with PBE0-D3(BJ)'s unscaled harmonic vibrations. The entropy of modes under about 100 cm⁻¹ is damped by Grimme's formula. Only one conformer counts, so entropies and free energies of floppy molecules are rough. All the methods share these terms, and the spin–orbit shift.", "charges_and_bond_orders": "Intrinsic charges and spin populations come from the DFT code's own form of intrinsic atomic orbitals, and bond orders are Wiberg–Mayer indices in similar orbitals.", "spin_orbit_coupling": "Only degenerate radicals' first-order lowering is counted, from their PBE0 orbitals, or for a free atom from the DFT code's built-in PBE atom."}, "check_against_measurements": "This reaction counts as unchecked, as the check had too few cases like it. On 20 measured enthalpies of splitting dimers (halides of Li, Na, K, Al, Ga, In, Sn and Fe, and Al2Me6), ωB97M-V is off by a mean of 5 kJ/mol (3.1%), and passes the marks that were set beforehand.", "check_of_the_search": "Of 139 random reactions that were searched again, with 2.5 times the effort and other random starts, 0 of 263 species and 2 of 32 saddles came out over 4 kJ/mol lower. The largest fall in a barrier was 41 kJ/mol (13%). The reaction enthalpies moved by a mean of 0.1 kJ/mol (0.04%). That leaves out 1 whose repeat hadn't ended.", "products_less_reactants": {"enthalpy_at_298_K_kJ_per_mol": {"ωB97M-V": 298.4, "PBE0-D3(BJ)": 297.4, "r²SCAN-D4": 297.5, "ωB97M(2)": 295.4, "CCSD(T)": 299.1}, "agreement": "The 5 values agree on its sign. They span 4 kJ/mol, or 1% of ωB97M-V's.", "its_parts_kJ_per_mol": {"ωB97M-V electronic energy": 306.1, "spin–orbit shift": 0.0, "PBE0-D3(BJ) zero-point energy": -8.6, "heating to 298 K": 0.9}, "PBE0-D3(BJ)_entropy_at_298_K_J_per_mol_K": 227, "ωB97M-V_Gibbs_energy_at_1_bar_kJ_per_mol": {"298 K": 231, "500 K": 183, "700 K": 136}, "D3(BJ)_dispersion's_part_of_PBE0's_value_kJ_per_mol": 30.6}, "ceilings_on_the_rate": {"method": "A rough ceiling, as no path was searched: the equilibrium constant, times the rate at which the two products would rejoin if every collision of hard spheres 5 Å across did so, and at most kT/h. A barrier to rejoining, a change of spin or the need to line up makes the real rate lower, perhaps by powers of ten. It's the forward rate alone, in the high-pressure limit, so a small molecule at a reactor's pressure can be far slower, and a surface far faster. The rates aren't checked against measurements, and an error of 10 kJ/mol changes one 8-fold at 300 °C. The methods share their entropies, whose error can be tenfold too, and isn't in the spread.", "200 °C": {"log10_of_the_rate_per_s": {"ωB97M-V": -11.5, "PBE0-D3(BJ)": -11.4, "r²SCAN-D4": -11.4, "ωB97M(2)": -11.2, "CCSD(T)": -11.6}, "spread_across_methods_in_powers_of_ten": 0.4, "in_ωB97M-V": {"set_by": "the products' parting", "ΔH_kJ_per_mol": 296, "log10_of_the_prefactor_of_exp(−ΔH/RT)_per_s": 21.2}}, "300 °C": {"log10_of_the_rate_per_s": {"ωB97M-V": -5.8, "PBE0-D3(BJ)": -5.7, "r²SCAN-D4": -5.7, "ωB97M(2)": -5.5, "CCSD(T)": -5.9}, "spread_across_methods_in_powers_of_ten": 0.3, "in_ωB97M-V": {"set_by": "the products' parting", "ΔH_kJ_per_mol": 295, "log10_of_the_prefactor_of_exp(−ΔH/RT)_per_s": 21.1}}, "400 °C": {"log10_of_the_rate_per_s": {"ωB97M-V": -1.8, "PBE0-D3(BJ)": -1.7, "r²SCAN-D4": -1.7, "ωB97M(2)": -1.5, "CCSD(T)": -1.8}, "spread_across_methods_in_powers_of_ten": 0.3, "in_ωB97M-V": {"set_by": "the products' parting", "ΔH_kJ_per_mol": 293, "log10_of_the_prefactor_of_exp(−ΔH/RT)_per_s": 21.0}}}, "species": [{"species": "[AlCl2(OEt)]2", "name": "dichloro(ethoxo)aluminium dimer", "formula": "C4H10Al2Cl4O2", "spin": "singlet", "starts_relaxed": {"by the learned potential": 64, "by DFT, until clearly higher": 3}, "in_PBE0-D3(BJ)": {"bonds_to_the_centre": [{"ligand": "Cl", "count": 4, "distances_Å": {"Al–Cl": 2.095}, "bond_order": 0.9, "relaxed_force_constant_N_per_m": 252, "ligand's_intrinsic_charge_e": -0.38}, {"ligand": "OEt", "count": 2, "binds": "bridging", "distances_Å": {"Al–O": [1.816, 1.816]}, "sum_of_those_bonds'_orders": 0.91, "ligand's_intrinsic_charge_e": -0.37}], "angles_degrees": {"Cl–Al–Cl": [117], "Cl–Al–O": [111, 115, 116], "O–Al–O": [82]}, "distance_between_the_centres_Å": 2.74, "bond_order_between_the_centres": 0.04, "centre's_charge_e": {"intrinsic": 1.13, "Bader": 2.48}, "dipole_moment_D": 0.02, "highest_filled_level_eV": -8.9, "orbital_gap_eV": 8.34, "zero_point_energy_kJ_per_mol": 397.5, "entropy_at_298_K_J_per_mol_K": 561, "strongest_harmonic_infrared_bands_[cm⁻¹,km/mol]": [[559, 136], [604, 318], [697, 422], [929, 148], [1087, 456]], "atoms_Å": "Al 0.000 0.000 0.000; Cl 0.903 -0.283 -1.869; Cl -1.993 0.641 0.014; C 2.274 2.757 2.154; C 1.019 2.366 1.422; O 0.999 0.949 1.183; H 2.283 3.836 2.317; H 2.324 2.277 3.135; H 3.162 2.484 1.584; H 0.959 2.859 0.451; H 0.125 2.622 1.994; Al 1.403 -0.411 2.318; Cl 0.510 -0.135 4.192; Cl 3.396 -1.050 2.291; C -0.864 -3.181 0.177; C 0.399 -2.775 0.886; O 0.400 -1.359 1.137; H -0.856 -4.258 0.003; H -0.944 -2.692 -0.797; H -1.745 -2.931 0.768; H 0.487 -3.275 1.852; H 1.285 -3.011 0.294"}}, {"species": "AlCl2(OEt)", "name": "dichloro(ethoxo)aluminium", "formula": "C2H5AlCl2O", "spin": "singlet", "starts_relaxed": {"by the learned potential": 32, "by DFT, until clearly higher": 3}, "in_PBE0-D3(BJ)": {"bonds_to_the_centre": [{"ligand": "Cl", "count": 2, "distances_Å": {"Al–Cl": 2.071}, "bond_order": 0.97, "relaxed_force_constant_N_per_m": 280, "ligand's_intrinsic_charge_e": -0.36}, {"ligand": "OEt", "count": 1, "distances_Å": {"Al–O": 1.665}, "bond_order": 0.81, "relaxed_force_constant_N_per_m": 434, "ligand's_intrinsic_charge_e": -0.47}], "angles_degrees": {"Cl–Al–Cl": [120], "Cl–Al–O": [119, 121]}, "centre's_charge_e": {"intrinsic": 1.19, "Bader": 2.44}, "dipole_moment_D": 1.87, "highest_filled_level_eV": -8.62, "orbital_gap_eV": 7.52, "zero_point_energy_kJ_per_mol": 194.4, "entropy_at_298_K_J_per_mol_K": 394, "strongest_harmonic_infrared_bands_[cm⁻¹,km/mol]": [[224, 49], [619, 198], [753, 64], [1173, 99], [1202, 273]], "atoms_Å": "Al 0.000 0.000 0.000; Cl -1.983 0.027 -0.594; Cl 0.493 -0.500 1.958; C 3.199 -0.769 -1.735; C 2.594 0.435 -1.052; O 1.186 0.388 -1.102; H 4.289 -0.698 -1.736; H 2.856 -0.835 -2.768; H 2.919 -1.690 -1.218; H 2.912 1.353 -1.553; H 2.942 0.492 -0.014"}}], "notes_on_the_results": {"remarks": ["The dimer is bridged by 2 OEt."]}, "run_times": ["search over shapes, conformers and spins, with the learned potential OrbMol-v2, 2 runs (11 to 22 atoms): 62 to 486 s each on 4 vCPUs (AMD EPYC).", "PBE0-D3(BJ) relaxations and vibrations, in the DFT code (22 atoms): 337 s on 16 vCPUs (AMD EPYC).", "single points in four functionals, with PBE0's charges and bond orders, in the DFT code (22 atoms): 111 s on 16 vCPUs (AMD EPYC).", "PBE0-D3(BJ) relaxations and vibrations, in the DFT code (11 atoms): 169 s on 4 vCPUs (AMD EPYC).", "single points in four functionals, with PBE0's charges and bond orders, in the DFT code (11 atoms): 87 s on 4 vCPUs (AMD EPYC).", "CCSD(T) in a triple-zeta basis, and MP2 in a quadruple-zeta one, in the DFT code (22 atoms): 34 s on one H200.", "CCSD(T) in a triple-zeta basis, and MP2 in a quadruple-zeta one, in the DFT code (11 atoms): 45 s on 16 vCPUs (AMD EPYC)."]}